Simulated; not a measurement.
{"formula": "Ba2CuZnO4", "space_group": "P4/mmm", "property": "Bader charges", "method": {"name": "r²SCAN+U (U = 3 eV on Cu), with Bader's analysis of the density", "program": "our DFT code", "known_error": "In our tests on over 100 crystals, our DFT code's and VASP's mean charges of an element differed by 0.01 e in the median, and by about 0.3 e at most, in perchlorates, where our DFT code's match a calculation with all the electrons."}, "notes": ["A Bader charge is not an oxidation state: in a salt it's usually smaller, and in an alloy it also counts how the atoms share the space.", "Our own script averages the atoms' charges, and gives any maximum of the density on a bond between two like atoms of a non-metal or metalloid to those atoms.", "The remaining notes are on the crystal's structure and ground state.", "In our tests on ten oxides and oxychlorides of divalent Cu, the gap in r²SCAN with a U missed measured ones by 0.4 eV on average, and was from 1.0 too narrow to 0.4 too wide.", "r²SCAN+U can choose the wrong magnetic order, or give one to a crystal that really has none."], "values": {"mean_charges_e": {"Ba": 1.55, "Cu": 1.09, "Zn": 0.94, "O": -1.28}, "mean_basin_volumes_Å3": {"Ba": 24.3, "Cu": 10.1, "Zn": 22.6, "O": 14.7}}, "structure": {"cell": {"a": 3.897, "c": 9.233}, "sites": [["Ba", "2g", 0, 0, 0.2034], ["Cu", "1c", 0.5, 0.5, 0], ["Zn", "1d", 0.5, 0.5, 0.5], ["O", "2f", 0, 0.5, 0], ["O", "2h", 0.5, 0.5, 0.311]], "relaxed_in": "r²SCAN+U (U = 3 eV on Cu)", "starting_structure": "a calculated one from the Alexandria database"}, "ground_state": {"method": "r²SCAN+U", "program": "our DFT code", "energy_above_hull_meV_per_atom": 78, "magnetic_order": "antiferromagnetic"}, "run_times": {"this_property": ["Our DFT code, r²SCAN+U single point with Bader charges (16 atoms, 147 k-points, spin-polarised): 64 s on 4 vCPUs (AMD EPYC)."]}}